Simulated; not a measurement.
{"formula": "PdCuSi", "space_group": "P4/nmm", "property": "electric field gradients and quadrupole couplings", "method": {"name": "r²SCAN", "program": "our DFT code", "known_error": "In our tests on 74 crystals, 83 quadrupole couplings of various elements lay typically 10% from the measured ones, and within 25% four times in five, though small ones can be far off."}, "notes": ["The gradients are for atoms at rest. Vzz is the tensor's principal value of largest size. A coupling is the size of eQVzz/h, for the isotope's tabulated quadrupole moment Q (Stone, IAEA, INDC(NDS)-0833, 2021).", "The gradient at Pd is what is left of large parts that cancel. In our repeats of gradients over 0.3 × 10²¹ V/m² that passed our other checks, our DFT code's and VASP's sizes differed by over a quarter at 3 of 36 sites of Pd and 12 of 55 of Pt."], "caution": "Some of these results are doubtful; see the notes after them.", "structure": {"origin_choice": 2, "cell": {"a": 3.558, "c": 6.322}, "sites": [["Pd", "2c", 0.25, 0.25, 0.3607], ["Cu", "2a", 0.75, 0.25, 0], ["Si", "2c", 0.25, 0.25, 0.7378]], "relaxed_in": "r²SCAN", "starting_structure": "a calculated one from the Alexandria database"}, "values": {"sites": {"Pd": {"Vzz_1e21_V_per_m2": -2.71, "asymmetry": 0.0, "isotope": "105Pd", "quadrupole_coupling_size_MHz": 43.3, "highest_NQR_line_MHz": 13.0}, "Cu": {"Vzz_1e21_V_per_m2": 1.23, "asymmetry": 0.0, "Vzz_axis": "along c", "isotope": "63Cu", "quadrupole_coupling_size_MHz": 6.53, "highest_NQR_line_MHz": 3.26}, "Si": {"Vzz_1e21_V_per_m2": -1.91, "asymmetry": 0.0}}}, "ground_state": {"method": "r²SCAN", "program": "our DFT code", "energy_above_hull_meV_per_atom": 103, "magnetic_order": "none"}, "notes_on_the_results": {"notes": ["By Löwdin's projections, Cu's d orbitals hold 9.71 electrons, and dxy + dx²−y² − (dxz + dyz)/2 − dz² is +0.02, with z along the axis of Vzz. These counts move charge from anions to cations, so they compare only between sites with like neighbours, and to about 0.03 electron. A positive imbalance makes Vzz more positive, but uneven p orbitals, which aren't counted, often outweigh it.", "At Pd and Si, a coarser mesh of k-points may change the gradient by up to a quarter, or by 0.04 × 10²¹ V/m² where it is small."]}, "run_times": {"this_property": ["Our DFT code, r²SCAN single point with electric field gradients (6 atoms, 4,608 k-points): 6 s on 16 vCPUs (AMD EPYC).", "Our DFT code, r²SCAN single point with electric field gradients (6 atoms, 2,250 k-points): 29 s on 4 vCPUs (Intel Xeon).", "Our DFT code, r²SCAN single point (6 atoms, 1,152 k-points): 22 s on 4 vCPUs (Intel Xeon).", "Together these used 5.0 vCPU-minutes."]}}